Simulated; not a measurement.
{"guest": "Rh", "face": "C54-TiSi₂(131)", "about": "Rh in place of Si, from the face inwards. That bears on whether it gathers at the face of a growing film of TiSi2, or is buried in it. The face was cut from the crystal with a = 4.81, b = 8.27, c = 8.54 Å, with Si and Ti outermost.", "method": "Plane-wave PAW DFT in VASP 6.6.1, with its usual datasets at 450 eV. rev-vdW-DF2 made the structures, from the proposals of the learned potential PET-MAD. RPBE, BEEF-vdW and r²SCAN+rVV10 are single points on those, with all lengths scaled to each one's own lattice. The face is an ideal one, in a small cell with no other defect, and energies are electronic unless they say otherwise. The slab is Ti20Si40, 9.8 Å thick with its lowest 18 atoms held, in a cell of 0.74 nm² by 23.3 Å. Its k-mesh is 3×2 shifted for structures and 4×4 shifted for energies, which are extrapolated from a Gaussian smearing of 0.2 eV, and have a dipole correction. The slab's runs have no spin, and each state was tested for a magnet from one start in rev-vdW-DF2. Against rev-vdW-DF2's, lengths are +0.7% in RPBE, -0.1% in BEEF-vdW, -0.4% in r²SCAN+rVV10. The guest is counted from solid Rh, and the atom that it replaces from solid Si, which needn't be in equilibrium with this compound.", "search": "One Si atom was replaced in each of 4 of its planes. At each site, PET-MAD relaxed 32 starts up to 1.5 Å off the site, and DFT the lowest one or two that stayed within 2.4 Å of it and left the other atoms on theirs. Any structure in which whole planes of the film had slid was set aside, even if lower, since these values are for the unfaulted film. The guest may be lower between the atoms, on top of the face, or where a neighbour has filled the site, none of which is sought here, and nor is any barrier.", "known_errors": ["Our check against measurements, mostly quoted ones, had only lone atoms in pure metals, with no halogen and only two on a lattice site. It added the interstitials' zero-point energies. For the deepest H's energy against the enthalpy of solution in the bulk, in 14 cases (H), rev-vdW-DF2 was off by a mean 0.11 eV (24% of their mean size), and by 21% in the changes between them, which met our mark. The first figure is 42% in RPBE, 52% in BEEF-vdW and 23% in r²SCAN+rVV10. For the face's state against the deepest, beside the enthalpy of segregation, in 15 cases (C, S, Si and H), rev-vdW-DF2 was off by a mean 0.29 eV (23% of their mean size), and by 56% in the changes between them, which missed our mark. The first figure is 25% in RPBE, 25% in BEEF-vdW and 30% in r²SCAN+rVV10. Those on a lattice site were off by 0.70 eV (50%) and 0.75 eV (79%), against measurements that we had marked beforehand as weak.", "In random samples, the differences between a case's states and tops moved by a mean 0.01 eV (1% of their mean size) and at most 0.10 eV, in 174 cases, with two more k-points each way in rev-vdW-DF2. Lone atoms' formation energies then moved by a mean 0.01 eV (1% of their mean size) and at most 0.14 eV, in 171 cases. The Bader charges' grid wasn't tested.", "Our DFT code, a second code with its own datasets, differed on the energies between states and tops by a mean 0.02 eV (1% of their mean size) and at most 0.14 eV, in 122 cases, and in r²SCAN+rVV10 by a mean 0.02 eV (1% of their mean size) and at most 0.15 eV, in 122 cases. It didn't repeat the formation energies.", "On lattice sites, a larger slab moved those differences in rev-vdW-DF2 by a mean 0.11 eV (13% of their mean size) and at most 0.53 eV, in 18 cases, and the formation energies by a mean 0.09 eV (5% of their mean size) and at most 0.59 eV, in 20 cases.", "Between the atoms, a larger slab moved those differences in rev-vdW-DF2 by a mean 0.08 eV (4% of their mean size) and at most 0.37 eV, in 9 cases, and the formation energies by a mean 0.05 eV (4% of their mean size) and at most 0.20 eV, in 9 cases.", "With three times the starts, on the same potential, 1 of 119 states and 1 of 15 tops were new or over 0.05 eV lower."], "sites": [{"site_under_the_outermost_atoms_Å": 0.0, "the_guest_lies": "in the site", "formation_energy_eV": {"rev-vdW-DF2": 0.46, "RPBE": 0.29, "BEEF-vdW": 0.31, "r²SCAN+rVV10": 0.51, "range": "0.22 eV, 56% of their mean size", "signs": "agree"}, "energy_over_that_at_4.6_Å_eV": {"rev-vdW-DF2": -0.52, "RPBE": -0.61, "BEEF-vdW": -0.69, "r²SCAN+rVV10": -0.54, "range": "0.17 eV, 29% of their mean size", "signs": "agree"}, "in_rev-vdW-DF2": {"move_off_the_site_Å": 0.23, "height_over_the_clean_face's_outermost_atoms_Å": -0.01, "nearest_neighbours_Å": {"Ti": [2.52, 2.58, 2.64, 3.0], "Si": [2.56, 2.58, 2.74, 2.87]}, "bader_charge_e": -0.89, "largest_move_of_a_film_atom_Å": 0.19, "it_and_its_neighbours_Å": "Rh 0.00 0.00 -0.01; Ti 0.94 2.26 -0.59; Si -2.55 -0.18 0.13; Ti -1.13 0.42 -2.29; Si 1.44 -2.07 -0.59; Ti -1.15 -2.29 -0.66; Si 1.57 0.39 -2.23; Si -1.79 2.19 -0.51; Ti 3.00 -0.15 -0.03"}}, {"site_under_the_outermost_atoms_Å": 0.5, "the_guest_lies": "in the site", "formation_energy_eV": {"rev-vdW-DF2": -0.09, "RPBE": -0.25, "BEEF-vdW": -0.22, "r²SCAN+rVV10": -0.1, "range": "0.16 eV, 97% of their mean size", "signs": "agree"}, "energy_over_that_at_4.6_Å_eV": {"rev-vdW-DF2": -1.07, "RPBE": -1.14, "BEEF-vdW": -1.22, "r²SCAN+rVV10": -1.15, "range": "0.15 eV, 13% of their mean size", "signs": "agree"}, "in_rev-vdW-DF2": {"move_off_the_site_Å": 0.47, "height_over_the_clean_face's_outermost_atoms_Å": -0.1, "nearest_neighbours_Å": {"Si": [2.38, 2.47, 2.7, 2.78], "Ti": [2.59, 2.81, 2.85]}, "bader_charge_e": -0.83, "largest_move_of_a_film_atom_Å": 0.25, "it_and_its_neighbours_Å": "Rh 0.00 0.00 -0.10; Si -0.69 -2.28 -0.13; Si 1.30 2.09 -0.16; Ti -1.36 2.20 -0.09; Si -2.67 0.07 -0.50; Si 1.82 -2.10 0.09; Ti 0.72 -1.57 -2.32; Ti 2.80 0.10 -0.61"}}, {"site_under_the_outermost_atoms_Å": 2.8, "the_guest_lies": "in the site", "formation_energy_eV": {"rev-vdW-DF2": 0.41, "RPBE": 0.32, "BEEF-vdW": 0.42, "r²SCAN+rVV10": 0.41, "range": "0.10 eV, 26% of their mean size", "signs": "agree"}, "energy_over_that_at_4.6_Å_eV": {"rev-vdW-DF2": -0.57, "RPBE": -0.58, "BEEF-vdW": -0.58, "r²SCAN+rVV10": -0.64, "range": "0.07 eV, 12% of their mean size", "signs": "agree"}, "in_rev-vdW-DF2": {"move_off_the_site_Å": 0.15, "height_over_the_clean_face's_outermost_atoms_Å": -2.71, "nearest_neighbours_Å": {"Si": [2.47, 2.52, 2.57, 2.7, 2.79, 2.9], "Ti": [2.59, 2.59, 2.7, 2.78, 2.88]}, "bader_charge_e": -1.03, "largest_move_of_a_film_atom_Å": 0.23, "it_and_its_neighbours_Å": "Rh 0.00 0.00 -2.71; Si 1.36 2.02 -2.32; Si 1.28 -0.69 -0.65; Si -0.73 -2.44 -2.36; Ti -1.44 2.10 -2.23; Ti -1.39 -0.70 -0.63; Si -2.69 -0.07 -2.92; Ti 0.68 -1.83 -4.57; Ti 2.77 -0.08 -2.85; Si 1.32 0.57 -5.10; Ti -1.39 0.57 -5.17; Si 0.06 1.38 -0.15"}}, {"site_under_the_outermost_atoms_Å": 4.6, "the_guest_lies": "in the site", "formation_energy_eV": {"rev-vdW-DF2": 0.98, "RPBE": 0.89, "BEEF-vdW": 1.0, "r²SCAN+rVV10": 1.05, "range": "0.16 eV, 16% of their mean size", "signs": "agree"}, "in_rev-vdW-DF2": {"move_off_the_site_Å": 0.1, "height_over_the_clean_face's_outermost_atoms_Å": -4.54, "nearest_neighbours_Å": {"Si": [2.51, 2.57, 2.59, 2.72, 2.73], "Ti": [2.55, 2.64, 2.71, 2.76, 2.83]}, "bader_charge_e": -0.99, "largest_move_of_a_film_atom_Å": 0.11, "it_and_its_neighbours_Å": "Rh 0.00 0.00 -4.54; Si -0.73 1.72 -2.86; Ti 0.66 2.38 -5.16; Si 1.30 -2.13 -5.16; Si 1.24 -0.69 -2.38; Ti -1.42 -2.14 -5.17; Ti 2.71 -0.07 -4.58; Si 1.28 0.54 -6.89; Si -2.73 -0.03 -4.58; Ti -1.44 -0.67 -2.28; Ti -1.43 0.56 -6.92"}}], "doubts": ["Some of these results are doubtful; see the notes after them."], "notes_on_the_results": {"doubts": ["The state at 0.5 Å isn't the lowest that was found. A structure with one of the film's atoms moved by over 1.5 Å lies 0.26 eV lower, in rev-vdW-DF2 on the structures' mesh, and such structures weren't sought for themselves."]}, "run_times": ["rev-vdW-DF2 single points on a crystal at several volumes in VASP, 3 runs (1 to 6 atoms): 361 to 784 s each on 16 vCPUs (AMD EPYC).", "RPBE single points on a crystal at several volumes in VASP, 3 runs (1 to 6 atoms): 23 to 281 s each on 16 vCPUs (AMD EPYC, Intel Xeon).", "BEEF-vdW single points on a crystal at several volumes in VASP, 3 runs (1 to 6 atoms): 242 to 917 s each on 16 vCPUs (AMD EPYC, Intel Xeon).", "r²SCAN+rVV10 single points on a crystal at several volumes in VASP, 3 runs (1 to 6 atoms): 82 to 1,004 s each on 16 vCPUs (AMD EPYC).", "a search with the learned potential PET-MAD, 5 runs (60 atoms): 50 to 90 s each on 16 vCPUs (AMD EPYC, Intel Xeon).", "rev-vdW-DF2 relaxation of a slab in VASP, with the learned potential PET-MAD choosing the steps, 9 runs (60 atoms): 688 to 1,251 s each on 16 vCPUs (AMD EPYC, Intel Xeon).", "rev-vdW-DF2 single point on a slab in VASP, with Bader's charges by critic2, 6 runs (60 atoms): 597 to 1,912 s each on 16 vCPUs (AMD EPYC, Intel Xeon).", "RPBE, BEEF-vdW and r²SCAN+rVV10 single points on a slab in VASP, 5 runs (60 atoms): 1,988 to 3,790 s each on 16 vCPUs (AMD EPYC, Intel Xeon).", "rev-vdW-DF2 test for spin in VASP, 5 runs (60 atoms): 979 to 2,109 s each on 16 vCPUs (AMD EPYC, Intel Xeon)."]}